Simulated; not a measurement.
{"formula": "SrZn2(AsO4)2", "space_group": "P2_1/c", "property": "band gap under pressure", "method": {"name": "r²SCAN, from cells of slightly less and more volume with the shape and atoms relaxed, at 0 K", "program": "dft", "known_error": "In our tests of r²SCAN on nine mostly stiff crystals without moments, the gap's dE/d ln V was on average 1.0 eV from the measured one and its dE/dP 7 meV per GPa, though a soft crystal's error per GPa can be many times that."}, "notes": ["The remaining notes are on the crystal's structure and ground state.", "The gap in r²SCAN is typically 20 to 30% too narrow, by our tests."], "structure": {"cell": {"a": 8.597, "b": 9.753, "c": 9.278, "beta": 92.06}, "sites": [["Sr", "4e", 0.2487, 0.0834, 0.1149], ["Zn", "4e", 0.0769, 0.6851, 0.0485], ["Zn", "4e", 0.4276, 0.0735, 0.7217], ["As", "4e", 0.0595, 0.0827, 0.7512], ["As", "4e", 0.4503, 0.7033, 0.062], ["O", "4e", 0.0195, 0.0647, 0.312], ["O", "4e", 0.0607, 0.6255, 0.6151], ["O", "4e", 0.0693, 0.2002, 0.6189], ["O", "4e", 0.2382, 0.0664, 0.8324], ["O", "4e", 0.2832, 0.6322, 0.0002], ["O", "4e", 0.4164, 0.2056, 0.5677], ["O", "4e", 0.4283, 0.6331, 0.6186], ["O", "4e", 0.4746, 0.1037, 0.3025]], "relaxed_in": "r²SCAN", "starting_structure": "a measured one from the Crystallography Open Database"}, "values": {"gap_slope_with_pressure_meV_per_GPa": 29.0, "gap_slope_with_log_volume_eV": -1.78, "least_direct_gap_slope_with_log_volume_eV": -1.78, "hydrostatic_bulk_modulus_GPa": 61.6}, "ground_state": {"method": "r²SCAN", "program": "dft", "energy_above_hull_meV_per_atom": 0, "band_gap_eV": 3.76, "magnetic_order": "none"}, "notes_on_the_results": {"notes": ["With 2% less and more volume (steps of 0.02 in ln V), and the shape and atoms relaxed, the pressure changes by +1.26 and −1.20 GPa, which is a bulk modulus of 61.6 GPa. Each 1% of volume changes a by 0.21%, b by 0.27% and c by 0.52%, and the angles too.", "The r²SCAN gap changes by +38 meV when squeezed and by −33 meV when stretched, so dE/d ln V is −1.78 eV and dE/dP is 29.0 meV per GPa.", "The gap stays direct, so the least direct gap has nearly the same slope."]}, "run_times": {"this_property": ["r²SCAN relaxation in a fixed cell, 9 runs (52 atoms, 54 k-points): from 44 s (3 steps) to 83 s (6 steps) on 16 vCPUs (AMD EPYC), summing to 9.1 min.", "r²SCAN single point with band energies, 3 runs (52 atoms, 16 k-points, bands at 56 k-points): 30 to 38 s each on 16 vCPUs (AMD EPYC), summing to 1.8 min.", "Together these used 2.9 vCPU-hours."]}}